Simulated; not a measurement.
{"material": "amorphous W₅₇Si₃₁Nb₁₂", "nominal_atomic_percent": {"Nb": 12.0, "Si": 31.0, "W": 57.0}, "how_its_cells_were_made": "The learned potential PET-MAD-S 1.6 cooled 6 melts of about 100 atoms (starting temperature 3000 to 3500 K) at 33 to 38 K/ps, with its pressure corrected to DFT's, to 45% of their starting temperature, and then to 300 K in a few ps. VASP, in r²SCAN at one k-point, without spin, then relaxed each glass's atoms and volume at 0 K. So fast a quench leaves more disorder than a real glass has, and the composition may really crystallise or unmix.", "cells": 6, "density": {"method": "The volume that VASP's r²SCAN gave after the learned potential's quench.", "known_error": "Against 31 measured amorphous metals it was 3% high on average, and its root-mean-square error in a change was 9%.", "g_per_cm3": 13.4}, "resistivity": {"method": "Calculated by the Kubo–Greenwood formula, in r²SCAN without spin, by our plane-wave PAW DFT code, at 500 eV on a shifted 3×3×3 mesh. The formula's delta function is broadened to a half-width of 0.1 eV at 1/e of its height. The cells' conductivities are averaged over the axes and then over the cells. The structure is VASP's relaxed one, with no thermal motion, so the temperature enters only by the Fermi function. Spin–orbit coupling, localisation beyond the cell, and a real sample's impurities, voids and surfaces are left out.", "known_error": "It narrowly missed our bar on 93 measured amorphous metals with under 40% of Mn, Fe and Co. It was about 10% low on average, and the root-mean-square error of the logarithm was 26% (32% among films), against 53% for one constant. By a split made afterwards, the 71 that are based on transition metals give 21% against 28%, with 83% of clearly different pairs in the right order, where our bar is 85%. All ten that measure over 300 µΩ cm came out at 0.4 to 0.7 of that. Only one of the 93 held nitrogen, and none was a boride or phosphide of an early transition metal.", "numerical_tests": "In tests on other cells, a 4×4×4 mesh moved seven resistivities by −2 to +7%. In PBEsol, 200 atoms moved three glasses' by about 1%, and raised a better conductor's by 19%. Our own sum on VASP's matrix elements agreed within 3% in three cells, in r²SCAN and PBEsol.", "cautions": ["Some of these results are doubtful; see the notes after them."], "at_300_k_microohm_cm": 178.0, "its_standard_error_over_the_cells": 4.0, "by_cell_microohm_cm": {"1": 188.0, "2": 186.0, "3": 171.0, "4": 184.0, "5": 177.0, "6": 163.0}, "at_other_broadenings_microohm_cm": {"0.05 eV": 186.0, "0.2 eV": 170.0, "0.4 eV": 161.0}, "notes_on_the_results": {"cautions": ["In cells 1 and 5, the program found no broadening at which the conductivity is level at 300 K.", "Among the checked alloys that were calculated at 100 to 200 µΩ cm, one constant did as well as this method (22%), so a small difference from another such alloy may not be real."]}}, "thermal_conductivity": {"method": "The electrons' part is from the same Kubo–Greenwood sums, in r²SCAN without spin, by our plane-wave PAW DFT code. The vibrations' part is by the harmonic theory of Allen and Feldman, in r²SCAN without spin, by our plane-wave PAW DFT code. That relaxed the atoms of cells 1 and 2 again, and found the force constants by perturbation theory, at 500 eV and Γ with the levels smeared by 0.2 eV. They were interpolated to 4×4×4 wavevectors, and the theory's delta function was given a standard deviation of 0.54 meV. The structure is frozen at every temperature. Anharmonicity and the long free paths of sound waves are left out.", "known_error": "It failed our check on 17 totals from laboratories, with a root-mean-square error of the logarithm of 44%, against 42% for a guess from one resistivity for all. Without one paper's three Fe–Sn films, whose values are indirect, those are 27 and 39%. By a split made afterwards, the seven non-magnetic ones, all bulk glasses of Zr or Pd, give 9 and 15%, but are too few to judge by. The electrons' part has the resistivity's error. In five non-magnetic glasses the vibrations' part was 0.4 to 0.8 of what the measured total leaves after the Wiedemann–Franz law. Only room temperature was compared.", "total_at_300_k_w_per_m_k": 4.63, "electrons_part_at_300_k_w_per_m_k": 4.15, "their_lorenz_number_v2_per_k2": 2.46e-08, "vibrations_part_at_300_k_w_per_m_k": 0.48, "total_by_temperature_w_per_m_k": {"100 K": 1.77, "150 K": 2.51, "200 K": 3.22, "250 K": 3.92, "300 K": 4.63, "400 K": 6.07, "500 K": 7.54, "600 K": 9.04}}, "thermopower": {"method": "The same Kubo–Greenwood sums, in r²SCAN without spin, by our plane-wave PAW DFT code.", "known_error": "It isn't converged in the mesh or the broadening, and halving or doubling that flipped its sign in about a third of 270 alloys. In three papers' nine glasses, eight of them based on Ca or Ga, its sign was right, and its root-mean-square error was 4 µV/K, against 6 for guessing zero. It didn't follow their changes with composition.", "at_300_k_microvolt_per_k": -3.1, "its_standard_error_over_the_cells": 2.0, "at_other_broadenings_microvolt_per_k": {"0.05 eV": -3.4, "0.2 eV": -1.3}}, "density_of_states": {"method": "Our sums over the same levels, in r²SCAN without spin, by our plane-wave PAW DFT code, each broadened by exp(−x²/s²) with s = 0.15 eV, and counting both spins.", "known_error": "It wasn't checked against measurements. A measured Sommerfeld coefficient is larger than the bare one, by the electrons' coupling to vibrations and spins.", "at_the_fermi_level_per_ev_and_atom": 0.51, "bare_sommerfeld_coefficient_mj_per_k2_and_mole_of_atoms": 1.2, "by_depth_below_the_fermi_level_per_ev_and_atom": {"0.5 eV": 0.57, "1 eV": 0.65, "1.5 eV": 0.76, "2 eV": 0.84, "2.5 eV": 0.92, "3 eV": 0.93, "3.5 eV": 0.87, "4 eV": 0.76, "4.5 eV": 0.66, "5 eV": 0.55, "5.5 eV": 0.45, "6 eV": 0.39, "6.5 eV": 0.35, "7 eV": 0.29, "7.5 eV": 0.06, "8 eV": 0.01}}, "thermodynamics": {"method": "Our harmonic sums over the modes of cells 1 and 2, in r²SCAN without spin, by our plane-wave PAW DFT code, at constant volume and with no part for electrons or spins.", "known_error": "They weren't checked against measurements. They leave out anharmonicity, expansion, the glass transition and the configurational entropy.", "heat_capacity_j_per_g_k": {"100 K": 0.113, "150 K": 0.145, "200 K": 0.164, "250 K": 0.175, "300 K": 0.181, "400 K": 0.189, "500 K": 0.193, "600 K": 0.195}, "vibrational_entropy_at_300_k_j_per_k_and_mole_of_atoms": 31.2, "zero_point_energy_mev_per_atom": 37.8}, "run_times": ["r²SCAN ground state and Kubo–Greenwood sums in our DFT code, 6 runs (100 atoms): 156 to 196 s each on 16 vCPUs (AMD EPYC).", "r²SCAN relaxation, perturbation theory and Allen–Feldman sums in our DFT code, 2 runs (100 atoms): 617 to 653 s each on 16 vCPUs (AMD EPYC)."]}